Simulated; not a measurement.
{"formula": "Ti2Cu2In", "space_group": "P4/mbm", "property": "relaxed structure and formation energy", "method": {"name": "r²SCAN", "program": "dft", "known_error": "On alloys and other crystals with few anions or none in our tests, it missed measured formation enthalpies by 0.05 eV per atom and volumes by 1.5% on average. Its competing phases and elements may have used one too. Put on one zero, their energies agreed within 0.13 meV per atom in nine of ten, but about one magnetic run in fifty ended in another state."}, "notes": ["A learned potential took the relaxation's first steps, and DFT finished it. No distortion of lower symmetry was looked for, except any that an order of spins or orbitals brings, so the crystal may be unstable against one.", "The hull is built from a list of measured and predicted phases of these elements, in the same method. Most of those were relaxed by a learned potential and then loosely by DFT, which in a few left the potential's cell as it was.", "In our tests the cohesive energies of 22 transition metals missed by 0.4 eV per atom on average, and a compound carries its elements' errors in proportion.", "The states at the Fermi level are averaged over about 0.1 eV.", "The formation energy is relative to ω-Ti (lower in r²SCAN than its usual form), fcc Cu and tetragonal In.", "r²SCAN can give a metal moments that are too large, or that the real one lacks, and can choose the wrong order."], "structure": {"cell": {"a": 7.007, "c": 3.175}, "sites": [["Ti", "4g", 0.1665, 0.6665, 0], ["Cu", "4h", 0.3751, 0.8751, 0.5], ["In", "2b", 0, 0, 0.5]], "relaxed_in": "r²SCAN", "before_relaxation": {"source": "a calculated one from the Alexandria database", "space_group": "P4/mbm", "cell": {"a": 7.061, "c": 3.198}, "sites": [["Ti", "4g", 0.1676, 0.6676, 0], ["Cu", "4h", 0.3753, 0.8753, 0.5], ["In", "2b", 0, 0, 0.5]]}}, "values": {"formation_energy_eV_per_atom": -0.189, "energy_above_hull_meV_per_atom": 34, "cohesive_energy_eV_per_atom": 4.1, "band_gap_eV": 0.0, "states_at_fermi_level_per_eV_per_atom": 0.25, "unenhanced_sommerfeld_coefficient_mJ_per_K2_per_mol_of_atoms": 0.58, "density_g_per_cm3": 7.19, "volume_Å3_per_atom": 15.59, "magnetic_order": "antiferromagnetic", "kind_of_order_is_decided_in_this_method": true, "net_moment_μB_per_formula_unit": 0.0, "dimensions_of_bonding": 3, "is_polar": false, "nearest_neighbours_Å": {"Cu–Cu": 2.47, "Ti–Cu": 2.6, "Cu–In": 2.77}, "neighbours": {"Ti": "6 Cu (4 at 2.60 and 2 at 2.61 Å), 4 In at 3.06 Å and 3 Ti (2 at 3.17 and 1 at 3.30 Å)", "Cu": "1 Cu at 2.47 Å, 6 Ti (4 at 2.60 and 2 at 2.61 Å) and 2 In at 2.77 Å", "In": "4 Cu at 2.77 Å, 8 Ti at 3.06 Å and 2 In at 3.17 Å"}, "lowest_mixture_of_other_formulas": [{"formula": "TiCu2", "space_group": "Cmcm", "share_of_atoms": 0.6, "formation_energy_eV_per_atom": -0.129, "structure_is_from": "the Materials Project"}, {"formula": "TiIn", "space_group": "P4/mmm", "share_of_atoms": 0.4, "formation_energy_eV_per_atom": -0.263, "structure_is_from": "the Materials Project"}], "energy_above_that_mixture_meV_per_atom": -7}, "notes_on_the_results": {"notes": ["The crystal lies 34 meV per atom above another structure of this formula, one built by analogy with a form of Zr₂Cu₂In, in space group P4_2/mnm. That structure has a formation energy of −0.223 eV per atom and 15.5 Å³ per atom, and is listed with 20 atoms in its primitive cell. On its own mesh of k-points, that structure's gap is zero in r²SCAN.", "The relaxed crystal is itself among the listed phases, one from Alexandria.", "Its electrons could fill whole bands, but these overlap the next by at least 1.39 eV."]}, "run_times": {"relaxation_and_ground_state": ["The learned potential PET-MAD, first guess at the structure, which DFT may not use (10 atoms): 17 s on 4 vCPUs (AMD EPYC).", "r²SCAN single point, 10 runs (10 atoms): from 11 s (300 k-points, light settings) to 56 s (300 k-points, spin-polarised, light settings) on 4 vCPUs (AMD EPYC), summing to 4.9 min.", "r²SCAN single point, 6 runs (spin-polarised): from 15 s (10 atoms, 576 k-points) to 35 s (20 atoms, 288 k-points) on 16 vCPUs (AMD EPYC), summing to 2.5 min.", "r²SCAN relaxation, 2 runs (spin-polarised, 4 steps): 14 s (10 atoms, 252 k-points) and 43 s (20 atoms, 288 k-points) on 16 vCPUs (AMD EPYC).", "r²SCAN single point, 6 runs (spin-polarised, light settings): from 51 s to 3.7 min (both of those: 20 atoms, 160 k-points) on 16 vCPUs, summing to 8.8 min.", "r²SCAN single point with band energies (20 atoms, 288 k-points, bands at 156 k-points, spin-polarised): 62 s on 16 vCPUs (AMD EPYC).", "Together these used 3.9 vCPU-hours."]}}